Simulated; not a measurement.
{"formula": "LaAu", "space_group": "Pnma", "property": "relaxed structure and ground state", "method": {"name": "optB88-vdW", "program": "VASP 6.6.1", "in_general": "The crystal is relaxed with density functional theory in VASP, a plane-wave PAW code, using optB88-vdW, a nonlocal van der Waals functional, with spin. DFT starts from a learned potential's guess (PET-MAD or PET-OMat) where that lies near the starting structure, and from the starting structure too where the guess goes far. A few collinear magnetic orders are tried wherever a moment survives, and the relaxation keeps the starting symmetry unless such an order lowers it. All this is at 0 K, for perfectly ordered crystals, without zero-point energy, spin–orbit coupling or a Hubbard U. VASP gives the energies, forces and stresses, and our own optimiser moves the atoms and the cell, with the stress corrected for the finite cutoff."}, "values": {"volume_Å3_per_atom": 27.63, "density_g_per_cm3": 10.09, "formation_energy_eV_per_atom": -0.895, "band_gap_eV": 0.0, "magnetic_order": "none"}, "structure": {"cell": {"a": 7.573, "b": 4.889, "c": 5.969}, "sites": [["La", "4c", 0.1865, 0.25, 0.1464], ["Au", "4c", 0.0422, 0.25, 0.6558]], "relaxed_in": "optB88-vdW", "starting_structure": "a calculated one from the Materials Project", "before_relaxation": {"space_group": "Pnma", "cell": {"a": 7.651, "b": 4.894, "c": 5.885}, "sites": [["La", "4c", 0.1878, 0.25, 0.147], ["Au", "4c", 0.0399, 0.25, 0.6513]]}}, "notes_on_the_results": {"notes": ["Relaxed LaAu: space group Pnma, 8 atoms in the primitive cell, 27.63 Å³ per atom, 10.09 g/cm³", "Neighbours: La has 7 Au at 3.13 to 3.24 Å and 6 La at 3.98 Å. Au has 7 La at 3.13 to 3.24 Å and 2 Au at 3.14 Å.", "Formation energy: −0.895 eV per atom, from double hcp La (space group P6_3/mmc) and fcc Au (space group Fm-3m).", "Magnetism: no moments. No lower state came from starting with parallel spins.", "Band gap (optB88-vdW): none, so it is a metal. The density of states at the Fermi level, averaged over about 0.1 eV, is 0.89 per eV per atom."]}, "run_times": {"this_calculation": ["VASP, optB88-vdW single point, 4 runs (8 atoms): from 2.1 min (120 k-points, spin-polarised, light settings) to 3.3 min (24 k-points, spin-polarised, light settings) on 16 vCPUs, summing to 11 min.", "The learned potential PET-OMat, finite-difference Hessian to precondition DFT's relaxation (8 atoms): 8 s on 4 vCPUs (Intel Xeon).", "VASP, optB88-vdW relaxation (8 atoms, 90 k-points, 4 steps): 6.8 min on 16 vCPUs (Intel Xeon).", "VASP, optB88-vdW single point with band energies (8 atoms, 200 k-points, bands at 116 k-points): 12 min on 16 vCPUs (AMD EPYC).", "Together these used 8.0 vCPU-hours."]}}